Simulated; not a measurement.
{"formula": "RbAgBiBr6", "space_group": "C2", "property": "effective masses", "method": {"name": "r²SCAN+rVV10 without spin–orbit coupling or phonons, as the bare bands' conductivity masses, averaged over each edge's carriers at 300 K", "program": "The DFT code and BoltzTraP2 26.3.1"}, "notes": ["A carrier's mass is the harmonic mean over directions.", "The distance to the next band is the least at one k-point, among the states within 0.1 eV of the edge.", "Spin–orbit coupling on its heavy atoms can change the masses markedly.", "The moments are held in their order, which a real crystal may have lost at 300 K. Another order, even of nearly the same energy, can halve or double a heavy mass.", "The remaining notes are on the crystal's structure and ground state.", "Without a U, the gap in r²SCAN+rVV10 of a compound with moments on an open d shell can be several times too narrow.", "r²SCAN+rVV10 can choose the wrong magnetic order, or give one to a crystal that really has none."], "caution": "Some of these results are doubtful; see the notes after them.", "values": {"electron_mass_mₑ": 12, "electron_masses_by_direction_mₑ": {"along b": 7.5, "along [101]": 11, "at 3° from [10−1]": 32}, "electron_density_of_states_mass_mₑ": 11, "effective_density_of_conduction_states_at_300_K_per_cm3": 8.8e+20, "distance_to_the_next_conduction_band_of_its_spin_eV": 2.95, "hole_mass_mₑ": 6.6, "hole_masses_by_direction_mₑ": {"along b": 4.1, "at 4° from [101]": 6.9, "along [10−1]": 16}, "hole_density_of_states_mass_mₑ": 4.9, "effective_density_of_valence_states_at_300_K_per_cm3": 2.7e+20, "distance_to_the_next_valence_band_of_its_spin_eV": 0.17}, "structure": {"cell": {"a": 7.575, "b": 12.142, "c": 7.152, "beta": 94.93}, "sites": [["Rb", "2a", 0, 0, 0], ["Ag", "2b", 0, 0.3201, 0.5], ["Bi", "2b", 0, 0.6626, 0.5], ["Br", "4c", 0.113, 0.4717, 0.7387], ["Br", "4c", 0.1874, 0.7994, 0.755], ["Br", "4c", 0.184, 0.1715, 0.7003]], "relaxed_in": "r²SCAN+rVV10", "starting_structure": "a calculated one from the Alexandria database"}, "ground_state": {"method": "r²SCAN+rVV10", "program": "dft", "energy_above_hull_meV_per_atom": 61, "magnetic_order": "antiferromagnetic"}, "notes_on_the_results": {"notes": ["The gap of these bands, 0.46 eV, is well under HSE06's, 1.16, so their edges may be other states than the real ones, or have other shapes.", "The magnetic cell is twice as large as the crystal's primitive cell. That folds the bands, so the next band can be the same one, brought from another wavevector."], "on_the_method": {"known_error": "We have no test on magnets or on bands as narrow as its electrons' and holes', whose masses depend strongly on the functional, and whose real carriers often hop as small polarons."}}, "run_times": {"this_property": ["r²SCAN+rVV10 single point with band energies, 5 runs (18 atoms, 75 k-points, spin-polarised): from 27 s (bands at 1 k-point) to 3.4 min (bands at 197 k-points) on 16 vCPUs (Intel Xeon), summing to 11 min.", "BoltzTraP2, band interpolation and Boltzmann transport (18 atoms, 12 bands, 190 irreducible k-points): 4 s on 4 vCPUs (Intel Xeon).", "Together these used 2.9 vCPU-hours."]}}